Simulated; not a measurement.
{"formula": "Sc5SiSe5", "space_group": "C2/m", "property": "Bader charges", "method": {"name": "r²SCAN, with Bader's analysis of the density", "program": "our DFT code", "known_error": "In our tests on over 100 crystals, our DFT code's and VASP's mean charges of an element differed by 0.01 e in the median, and by about 0.3 e at most, in perchlorates, where our DFT code's match a calculation with all the electrons."}, "notes": ["Sites are numbered by element in the order of the structure's list, and are given only where an element's atoms differ by 0.05 e or more.", "A Bader charge is not an oxidation state: in a salt it's usually smaller, and in an alloy it also counts how the atoms share the space.", "Our own script averages the atoms' charges, and gives any maximum of the density on a bond between two like atoms of a non-metal or metalloid to those atoms.", "Electrons between the atoms, as in an electride, count as an atom's unless the density has a maximum there."], "values": {"mean_charges_e": {"Sc": 1.69, "Si": -1.89, "Se": -1.31}, "charges_of_unlike_sites_e": {"Se1": -1.26, "Se2": -1.33, "Se3": -1.33}, "mean_basin_volumes_Å3": {"Sc": 11.1, "Si": 30.2, "Se": 31.3}}, "structure": {"cell": {"a": 12.207, "b": 5.439, "c": 7.687, "beta": 108.45}, "sites": [["Sc", "2a", 0, 0, 0], ["Sc", "4i", 0.339, 0, 0.671], ["Sc", "4i", 0.3413, 0, 0.1699], ["Si", "2b", 0, 0.5, 0], ["Se", "2d", 0, 0.5, 0.5], ["Se", "4i", 0.1703, 0, 0.334], ["Se", "4i", 0.1697, 0, 0.8362]], "relaxed_in": "r²SCAN", "starting_structure": "a calculated one from the Alexandria database"}, "ground_state": {"method": "r²SCAN", "program": "our DFT code", "energy_above_hull_meV_per_atom": 1, "magnetic_order": "none"}, "run_times": {"this_property": ["Our DFT code, r²SCAN single point with Bader charges (11 atoms, 420 k-points): 13 s on 16 vCPUs (AMD EPYC)."]}}